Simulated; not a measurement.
{"formula": "In5As3Se3", "space_group": "Pmm2", "property": "lattice thermal conductivity", "of": {"temperature_K": 600}, "method": {"name": "the phonons' Boltzmann equation with three-phonon, four-phonon and isotope scattering, and wave-like tunnelling between branches, on forces from r²SCAN+rVV10", "program": "The DFT code, phono3py 4.13 and FourPhonon 1.3, with our own scripts for the force constants", "known_error": "In our test of r²SCAN near 300 K on 44 crystals that are bonded in three dimensions, it lay typically 13% above single crystals' measured values and 50% above polycrystals', and one in ten was off by a factor of 2."}, "notes": ["The crystal is taken as perfectly ordered, and any mixing of its elements on one kind of site, as in a solid solution, would usually lower the conductivity, and greatly if their masses differ widely.", "The conductivity is a mean over directions, for the perfect lattice as it is at 0 K, whether or not that survives to this temperature.", "The force constants were fitted to the forces in 128 randomly displaced supercells, with Born charges found by perturbation theory with r²SCAN.", "The strongest bonds set the cubic forces' share, which says little of a loosely held atom.", "The carriers' medians are weighted by the heat that each mode carries, and that of the free path needn't be the product of the other two. These medians follow whichever modes still carry the heat, so more scattering can raise them.", "Branches are counted from the lowest at each wavevector.", "The phonons' mesh has 825 wavevectors, and a listed mode's share of the heat is that of all its equivalent wavevectors together. The modes nearest Γ also stand for the longer waves that the mesh misses, so their shares, and those of the lowest frequencies, depend on the mesh. The four-phonon rates are sampled at random, so the lifetime and share of a mode that is scattered mostly that way can be far off.", "Tunnelling between branches is in the conductivity, and is left out of the shares of the heat and of the medians.", "The grains' walls are taken to scatter every phonon. The values by axis within one grain have the bulk crystal's tunnelling.", "An element's sites are numbered in the order in which the structure lists them.", "Wavevectors q are in the reciprocal axes of the conventional cell."], "caution": "Some of these results are doubtful; see the notes after them.", "structure": {"cell": {"a": 4.221, "b": 12.622, "c": 5.993}, "sites": [["In", "1a", 0, 0, 0], ["In", "2g", 0, 0.3454, 0.0093], ["In", "2h", 0.5, 0.1721, 0.5038], ["As", "1c", 0.5, 0, 0.2573], ["As", "2g", 0, 0.1735, 0.7608], ["Se", "1b", 0, 0.5, 0.7416], ["Se", "2h", 0.5, 0.351, 0.2812]], "relaxed_in": "r²SCAN+rVV10", "starting_structure": "a calculated one, made by putting other elements into a structure from the Materials Project or the Crystallography Open Database and relaxing it with the learned potential PET-OMat"}, "values": {"conductivity_W_per_m_K": 1.3, "conductivity_by_axis_W_per_m_K": {"a": 1.8, "b": 0.94, "c": 1.2}, "isotopically_pure_conductivity_W_per_m_K": 1.3, "conductivity_in_100_nm_grains_W_per_m_K": 1.1, "conductivity_by_axis_within_one_100_nm_grain_W_per_m_K": {"a": 1.6, "b": 0.72, "c": 0.88}, "frequency_below_which_heat_is_carried_in_100_nm_grains_cm-1": {"50%": 43, "90%": 118}, "percent_of_heat_by_the_lowest_three_branches_in_100_nm_grains": 48, "lattice_thermal_diffusivity_mm2_per_s": 0.94, "isochoric_heat_capacity_MJ_per_m3_K": 1.41, "heat_carriers": {"median_free_path_nm": 14, "median_speed_km_per_s": 1.5, "median_lifetime_ps": 10.0, "percent_of_heat_capacity_that_carries_half_the_heat": 1.8}, "frequency_below_which_heat_is_carried_cm-1": {"50%": 36, "90%": 108}, "percent_of_heat_by_frequency_cm-1": {"0 to 20": 26, "20 to 40": 29, "40 to 60": 23, "60 to 80": 9, "80 to 100": 3, "100 to 120": 4, "120 to 140": 4, "over 140": 3}, "percent_of_heat_by_branch": {"1": 28, "2": 17, "3": 12, "4": 3, "5": 3, "6": 4, "7 to 33": 32}, "modes_that_carry_the_most_heat": [{"branch": 3, "at": "q = (0, 1/5, 0)", "equivalent_wavevectors": 2, "frequency_cm-1": 19, "speed_km_per_s": 3.3, "lifetime_ps": 56, "percent_of_heat": 3.2}, {"branch": 3, "at": "q = (0, 0, 1/11)", "equivalent_wavevectors": 2, "frequency_cm-1": 16, "speed_km_per_s": 3.1, "lifetime_ps": 58, "percent_of_heat": 2.6}, {"branch": 1, "at": "q = (0, 1/5, 1/11)", "equivalent_wavevectors": 4, "frequency_cm-1": 12, "speed_km_per_s": 1.7, "lifetime_ps": 79, "percent_of_heat": 2.0}, {"branch": 1, "at": "q = (1/15, 1/5, 1/11)", "equivalent_wavevectors": 8, "frequency_cm-1": 13, "speed_km_per_s": 1.6, "lifetime_ps": 50, "percent_of_heat": 1.9}, {"branch": 2, "at": "q = (0, 0, 1/11)", "equivalent_wavevectors": 2, "frequency_cm-1": 11, "speed_km_per_s": 2.1, "lifetime_ps": 84, "percent_of_heat": 1.8}, {"branch": 3, "at": "q = (1/15, 0, 0)", "equivalent_wavevectors": 2, "frequency_cm-1": 20, "speed_km_per_s": 3.5, "lifetime_ps": 29, "percent_of_heat": 1.8}, {"branch": 2, "at": "q = (0, 1/5, 1/11)", "equivalent_wavevectors": 4, "frequency_cm-1": 12, "speed_km_per_s": 1.9, "lifetime_ps": 53, "percent_of_heat": 1.6}, {"branch": 1, "at": "q = (1/15, 1/5, 0)", "equivalent_wavevectors": 4, "frequency_cm-1": 13, "speed_km_per_s": 1.9, "lifetime_ps": 52, "percent_of_heat": 1.6}], "heat_capacity_weighted_anharmonic_linewidth_percent_of_frequency": 3.9, "that_linewidth_without_four_phonon_scattering_percent": 1.8, "cubic_forces_at_classical_thermal_displacements_percent_of_harmonic": 27, "four_phonon_percent_of_heat_carrying_phonons_scattering": 42, "tunnelling_percent_of_conductivity": 11}, "ground_state": {"method": "r²SCAN+rVV10", "program": "dft", "energy_above_hull_meV_per_atom": 15, "magnetic_order": "none"}, "notes_on_the_results": {"notes": ["The conductivity would be 121% higher without four-phonon scattering, and 1% lower in the relaxation-time approximation. The rise without four-phonon scattering is more than those collisions' share suggests, partly since it rests on modes with little other scattering, which are sampled coarsely.", "Our own correction for the longest sound waves, which phono3py's mesh samples poorly, gives 9% of the conductivity.", "Tunnelling isn't calculated again for the mean values without four-phonon scattering, with one isotope of each element and in grains, but is held at 0.14 W/(m K).", "By the fitted force constants, the lowest optical mode at Γ is 29 cm⁻¹, moving the atoms mostly along a, with 91% of its kinetic energy on Se (91% on Se1); and the lowest mode of the waves that double the cell, at q = (0, 1/2, 0), is 10 cm⁻¹, moving the atoms mostly along a, with 61% of its kinetic energy on In (26% on In3 and 20% on In2), 26% on As (17% on As2) and 13% on Se (13% on Se2). Under 40 cm⁻¹ the fit can be off by tens of cm⁻¹, and can hide a weak instability.", "In its harmonic spectrum, by frozen waves, a mode at Γ or on the zone's boundary is too soft, beside the calculation's noise, to be sure of its frequency or that it's real.", "The remaining notes are on the crystal's structure and ground state.", "In r²SCAN+rVV10, a gap as narrow as this crystal's is often half the real one, or less."]}, "run_times": {"this_property": ["Drawing of randomly displaced supercells: 1 s on 4 vCPUs (AMD EPYC).", "r²SCAN+rVV10 single point, 27 runs: from 52 s (33 atoms, 24 k-points) to 8.0 min (55 atoms, 12 k-points) on 4 vCPUs, summing to 56 min.", "r²SCAN+rVV10 single point, 100 runs: from 14 s (33 atoms, 16 k-points) to 1.8 min (55 atoms, 36 k-points) on 16 vCPUs, summing to 60 min.", "r²SCAN+rVV10 single point, 5 runs: from 3 s (44 atoms, 12 k-points) to 4 s (55 atoms, 24 k-points) on one H100 GPU, summing to 18 s.", "r²SCAN DFPT permittivity and Born charges with their ground state (11 atoms, 150 k-points, further k-points of its own for the field's response): 82 s on 16 vCPUs (AMD EPYC).", "phono3py and FourPhonon, phonon Boltzmann transport with three-phonon scattering and randomly sampled four-phonon processes, after a fit of force constants to given forces (11 atoms, 825 three-phonon q-points): 2.9 min on 16 vCPUs (Intel Xeon).", "Together these used 21 vCPU-hours and 18 s of an H100."]}}